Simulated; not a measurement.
{"formula": "Zr4PtCu", "space_group": "P4/mmm", "property": "electric field gradients and quadrupole couplings", "method": {"name": "r²SCAN", "program": "dft", "known_error": "These runs use's own PAW data, which differ from the ground state's."}, "notes": ["The gradients are for atoms at rest. Vzz is the tensor's principal value of largest size. A coupling is the size of eQVzz/h, for the isotope's tabulated quadrupole moment Q (Stone, IAEA, INDC(NDS)-0833, 2021). A site's number counts its element's sites in the structure's order.", "Spin–orbit coupling is left out, which can move the gradients at and beside Pt. In our tests it moved some heavy elements' by next to nothing, and Bi's in Bi₂Se₃ by over half.", "We haven't compared a gradient at Pt with measurement, so the known error doesn't cover it."], "caution": "Some of these results are doubtful; see the notes after them.", "structure": {"cell": {"a": 3.306, "c": 10.833}, "sites": [["Zr", "2g", 0, 0, 0.3455], ["Zr", "2h", 0.5, 0.5, 0.1551], ["Pt", "1a", 0, 0, 0], ["Cu", "1d", 0.5, 0.5, 0.5]], "relaxed_in": "r²SCAN", "starting_structure": "a calculated one from the Open Quantum Materials Database"}, "values": {"sites": {"Zr1": {"Vzz_1e21_V_per_m2": 2.81, "asymmetry": 0.0, "isotope": "91Zr", "quadrupole_coupling_size_MHz": 11.9, "highest_NQR_line_MHz": 3.58}, "Zr2": {"Vzz_1e21_V_per_m2": 1.45, "asymmetry": 0.0, "isotope": "91Zr", "quadrupole_coupling_size_MHz": 6.17, "highest_NQR_line_MHz": 1.85}, "Pt": {"Vzz_1e21_V_per_m2": -20.1, "asymmetry": 0.0, "Vzz_axis": "along c"}, "Cu": {"Vzz_1e21_V_per_m2": -4.33, "asymmetry": 0.0, "isotope": "63Cu", "quadrupole_coupling_size_MHz": 23.1, "highest_NQR_line_MHz": 11.5}}}, "ground_state": {"method": "r²SCAN", "program": "dft", "energy_above_hull_meV_per_atom": 40, "magnetic_order": "none"}, "notes_on_the_results": {"notes": ["By Löwdin's projections in the DFT code, Pt's d orbitals hold 8.96 electrons, and dxy + dx²−y² − (dxz + dyz)/2 − dz² is +0.03, with z along the axis of Vzz. These counts move charge from anions to cations, so they compare only between sites with like neighbours, and to about 0.03 electron. A positive imbalance makes Vzz more positive, but uneven p orbitals, which aren't counted, often outweigh it.", "The gradient at Pt is what is left of large parts that cancel.", "At Zr1, Zr2 and Cu, a coarser mesh of k-points may change the gradient by up to a quarter, or by 0.04 × 10²¹ V/m² where it is small.", "The remaining notes are on the crystal's structure and ground state.", "The crystal lies 40 meV per atom above another structure of this formula, one from Alexandria in space group I422."]}, "run_times": {"this_property": ["r²SCAN single point with electric field gradients (6 atoms, 3,240 k-points): 36 s on 4 vCPUs (Intel Xeon).", "r²SCAN single point with electric field gradients on a coarser k-mesh as a check (6 atoms, 1,536 k-points): 21 s on 4 vCPUs (Intel Xeon).", "r²SCAN single point (6 atoms, 726 k-points): 9 s on 4 vCPUs (AMD EPYC).", "Together these used 4.4 vCPU-minutes."]}}